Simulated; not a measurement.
{"formula": "La3SbO7", "space_group": "Cmcm", "property": "Seebeck coefficient against doping and temperature", "of": {"carriers": "holes"}, "method": {"name": "Boltzmann equation at a constant relaxation time, on HSE06's bands with spin–orbit coupling, as our own script fitted them to its levels and r²SCAN's", "program": "The DFT code and BoltzTraP2 26.3.1", "known_error": "In our only tests with gaps over 1 eV in r²SCAN, on three oxides and TiCoSb, whose gaps reach 2.2 eV, it fell short of all 14 measured coefficients, typically by a third."}, "notes": ["BoltzTraP2 interpolated the bands from 104 k-points that symmetry leaves distinct, and misses further points near the edges by about 1 meV.", "Each mass is that of one parabolic band with as many holes and the same conductivity or Seebeck coefficient.", "The values without an axis are for grains of all orientations side by side.", "While one sign of carrier conducts, the coefficient depends on how the relaxation time changes with energy, and not on its length. The second set of values has scattering in proportion to the density of states, which in doped crystals missed measurements by more, nearly always falling short, and sometimes had the wrong sign.", "The highest power factor is sought among the dopings of 10¹⁷ to 10²¹ per cm³ that give the coefficient the carriers' own sign, and leave the Fermi level within 0.5 eV of the gap.", "Doping only moves the Fermi level in the static crystal's bands, which is crude at 10²¹ per cm³. Phonon drag and polarons are left out, and whether the crystal can be so doped or so heated isn't calculated.", "The remaining notes are on the crystal's structure and ground state.", "A crystal with this formula and space group has been made, but this one began from another, predicted structure, and needn't have the same arrangement of atoms.", "The gap in r²SCAN is typically 20 to 30% too narrow, by our tests."], "caution": "The crystal's structure or ground state is in some doubt; see the notes after the results.", "values": {"net_doping_per_cm3": [1e+18, 1e+19, 1e+20, 1e+21], "seebeck_coefficient_microvolt_per_K": {"300 K": [624, 426, 232, 78], "600 K": [710, 512, 315, 131], "900 K": [759, 560, 363, 171]}, "seebeck_coefficient_with_scattering_by_density_of_states_microvolt_per_K": {"300 K": [575, 378, 186, 25], "600 K": [654, 455, 258, 70], "900 K": [704, 506, 308, 114]}, "seebeck_coefficient_by_axis_microvolt_per_K": {"a": {"300 K": [619, 421, 228, 71], "600 K": [700, 502, 305, 118], "900 K": [745, 546, 348, 154]}, "b": {"300 K": [652, 454, 260, 106], "600 K": [742, 544, 347, 159], "900 K": [783, 585, 387, 191]}, "c": {"300 K": [615, 417, 222, 65], "600 K": [711, 513, 317, 147], "900 K": [784, 585, 389, 207]}}, "conductivity_over_relaxation_time_1e18_per_ohm_m_s": {"300 K": [0.013, 0.13, 1.3, 11], "600 K": [0.0097, 0.097, 0.95, 7.6], "900 K": [0.0065, 0.065, 0.64, 5.4]}, "conductivity_over_relaxation_time_by_axis_1e18_per_ohm_m_s": {"a": {"300 K": [0.028, 0.28, 2.7, 21], "600 K": [0.02, 0.19, 1.9, 15], "900 K": [0.012, 0.12, 1.2, 9.9]}, "b": {"300 K": [0.0061, 0.061, 0.62, 6.8], "600 K": [0.0058, 0.058, 0.58, 5.4], "900 K": [0.0045, 0.045, 0.45, 4.0]}, "c": {"300 K": [0.0053, 0.053, 0.51, 3.6], "600 K": [0.0037, 0.037, 0.36, 2.8], "900 K": [0.0027, 0.026, 0.26, 2.3]}}, "fermi_level_below_the_valence_band_top_eV": {"300 K": [-0.13, -0.07, 0.0, 0.11], "600 K": [-0.32, -0.2, -0.07, 0.07], "900 K": [-0.54, -0.36, -0.18, 0.02]}, "conductivity_mass_in_electron_masses": {"300 K": [2.2, 2.2, 2.2, 2.7], "600 K": [2.9, 2.9, 3.0, 3.7], "900 K": [4.3, 4.3, 4.4, 5.2]}, "seebeck_mass_in_electron_masses": {"300 K": [2.7, 2.7, 2.7, 2.7], "600 K": [2.7, 2.7, 2.7, 2.5], "900 K": [2.6, 2.6, 2.6, 2.5]}, "highest_power_factor_over_relaxation_time_1e10_W_per_m_K2_s": {"300 K": 8.2, "600 K": 14, "900 K": 16}, "doping_at_that_power_factor_per_cm3": {"300 K": 3e+20, "600 K": 5e+20, "900 K": 8e+20}, "seebeck_coefficient_at_that_power_factor_microvolt_per_K": {"300 K": 146, "600 K": 177, "900 K": 189}, "gap_of_these_bands_eV": 4.53}, "structure": {"cell": {"a": 7.762, "b": 11.089, "c": 7.835}, "sites": [["La", "4a", 0, 0, 0], ["La", "8g", 0.2357, 0.2648, 0.25], ["Sb", "4b", 0, 0.5, 0], ["O", "4c", 0, 0.1335, 0.25], ["O", "4c", 0, 0.4447, 0.25], ["O", "4c", 0, 0.8717, 0.25], ["O", "16h", 0.1873, 0.3791, 0.5266]], "relaxed_in": "r²SCAN", "starting_structure": "a calculated one from the Alexandria database"}, "ground_state": {"method": "r²SCAN", "program": "dft", "energy_above_hull_meV_per_atom": 5, "magnetic_order": "none"}, "notes_on_the_results": {"notes": ["The bands are r²SCAN's, corrected by a fit to HSE06's own levels at 38 k-points. Near the edges the fit misses a point that is left out of it by about 7 meV, on average.", "The bands have a gap of 4.53 eV, against a gap of 3.59 eV in r²SCAN with spin–orbit coupling. HSE06 places f bands only roughly, so these results would be unreliable if the narrow f bands of La lay near a band edge, which this calculation doesn't tell.", "Within 0.3 eV of their top, the valence bands have maxima at the zone-boundary point k = (0, 1, 0) (one valley), at the zone-boundary point k = (0, 1, 0.5) (one valley, 0.10 eV lower) and at a point near k = (0.33, 0, 0.06) (2 valleys, 0.18 eV lower). Here k is in the reciprocal axes of the conventional cell. Valleys with a barrier of under 15 meV between them count as one.", "The remaining notes are on the crystal's structure and ground state.", "The crystal lies 5 meV per atom above another structure of this formula, one from the Materials Project in space group Cmcm too but with its atoms arranged differently."]}, "run_times": {"this_property": ["r²SCAN+SOC single point with band energies, 6 runs (22 atoms, 36 k-points): from 24 s (bands at 10 k-points) to 89 s (bands at 48 k-points) on 16 vCPUs (Intel Xeon), summing to 4.2 min.", "Gaussian-process model of a hybrid's correction to the bands, 3 runs: 1 to 2 s each on 4 vCPUs (AMD EPYC), summing to 5 s.", "HSE06+SOC single point with band energies, 5 runs (22 atoms, 3×3×3 k-mesh, bands at 6 k-points, light settings): 2.3 to 4.0 min each on 32 vCPUs (Intel Xeon), summing to 16 min.", "BoltzTraP2, band interpolation and Boltzmann transport (22 atoms, 18 bands, 104 irreducible k-points): 4 s on 4 vCPUs (AMD EPYC).", "BoltzTraP2, band interpolation and search for valleys (22 atoms, 18 bands, 104 irreducible k-points): 2 s on 4 vCPUs (AMD EPYC).", "Together these used 9.6 vCPU-hours."]}}